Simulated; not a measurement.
{"formula": "K2HgPo2", "space_group": "Ibam", "property": "electric field gradients and quadrupole couplings", "method": {"name": "r²SCAN+rVV10", "program": "dft", "known_error": "These runs use's own PAW data, which differ from the ground state's."}, "notes": ["The gradients are for atoms at rest. Vzz is the tensor's principal value of largest size. A coupling is the size of eQVzz/h, for the isotope's tabulated quadrupole moment Q (Stone, IAEA, INDC(NDS)-0833, 2021).", "Spin–orbit coupling is left out, which can move the gradients at and beside Hg and Po. In our tests it moved some heavy elements' by next to nothing, and Bi's in Bi₂Se₃ by over half.", "We haven't compared a gradient at Hg and Po with measurement, so the known error doesn't cover it.", "The remaining notes are on the crystal's structure and ground state.", "Nearly all the compounds of Po from which the hull is built are copies of like elements' compounds, so a missing competing phase is likelier than usual.", "The ground state's two gaps alone don't show whether spin–orbit coupling has inverted the bands.", "Without spin–orbit coupling, the gap in r²SCAN+rVV10 of a compound of Pb, Bi or Po can be far wider than the real one, as it is in PbTe and Bi₂Te₃.", "With spin–orbit coupling a gap in r²SCAN+rVV10 is usually too narrow, unless the bands are inverted, so it needn't be nearer the real one than the gap without."], "caution": "Some of these results are doubtful; see the notes after them.", "structure": {"cell": {"a": 7.444, "b": 14.467, "c": 7.417}, "sites": [["K", "8j", 0.1955, 0.3652, 0], ["Hg", "4a", 0, 0, 0.25], ["Po", "8j", 0.2113, 0.1176, 0]], "relaxed_in": "r²SCAN+rVV10", "starting_structure": "a guess, made by putting other elements into another crystal's structure, with its cell estimated from like compounds, by learned potentials and a fit to DFT's volumes"}, "values": {"sites": {"K": {"Vzz_1e21_V_per_m2": 0.91, "asymmetry": 0.57, "isotope": "39K", "quadrupole_coupling_size_MHz": 1.33, "highest_NQR_line_MHz": 0.698}, "Hg": {"Vzz_1e21_V_per_m2": -1.87, "asymmetry": 0.91, "Vzz_axis": "along b", "isotope": "201Hg", "quadrupole_coupling_size_MHz": 17.5, "highest_NQR_line_MHz": 9.87}, "Po": {"Vzz_1e21_V_per_m2": -74.2, "asymmetry": 0.01}}}, "ground_state": {"method": "r²SCAN+rVV10", "program": "dft", "energy_above_hull_meV_per_atom": 0, "magnetic_order": "none"}, "notes_on_the_results": {"notes": ["Where the asymmetry is near 1, Vzz's sign and axis say little."]}, "run_times": {"this_property": ["r²SCAN+rVV10 single point with electric field gradients (10 atoms, 96 k-points): 28 s on 4 vCPUs (Intel Xeon)."]}}